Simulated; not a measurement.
{"formula": "Li3BiO4", "space_group": "P4_2/mnm", "property": "orbital make-up of the electronic states", "method": {"name": "r²SCAN, with Löwdin's projections of the states", "program": "our DFT code", "known_error": "In our tests on 61 crystals, our DFT code and VASP agreed within 0.05 eV on a centre and 1 point on a share nine times in ten, but another choice of orbitals often changes a share by 10 to 60% of itself, and typically moves a centre by 0.1 eV, or by 0.3 for an early metal's d and 0.7 for a metal's p."}, "notes": ["Our DFT code projects the states on free atoms' orbitals, made orthogonal by Löwdin's method, and our own script averages over energy, so counts and shares are approximate.", "A shell's centre is the mean energy of the middle 80% of its filled states, over all its element's atoms, and its marks are the means around their 10% and 90% points. Its count includes its share of the bonds, so a formally empty shell has one too.", "What a shell has below the lowest energy that is counted, as in the 2s bands of N, O and F, is left out, so its count can be short.", "Energies are from the valence-band top, and states are counted down to −12 eV, or −17 for Bi 6s. A shell may have gaps between its marks, so its centre is a mean and needn't be a level. Weight in a distant band can pull a mark far out, and the centre too.", "The shares of the highest filled and the lowest empty state are means over any states that are degenerate with them. Those within 0.3 eV can differ, since a flatter band nearby can outweigh that state.", "The rest of the states lies in shells that aren't named, such as most elements' outer s, or in no orbital, as between the atoms. Most metals' empty p shells aren't projected on, so their neighbours' counts and shares take in part of that weight.", "These states are calculated without spin–orbit coupling, which would split Bi 6p.", "The remaining notes are on the crystal's structure and ground state.", "The gap in r²SCAN is typically 20 to 30% too narrow, by our tests."], "structure": {"cell": {"a": 8.711, "c": 4.233}, "sites": [["Li", "4f", 0.131, 0.131, 0], ["Li", "8i", 0.1028, 0.6121, 0], ["Bi", "4f", 0.3661, 0.3661, 0], ["O", "4g", 0.1242, 0.8758, 0], ["O", "4g", 0.3878, 0.6122, 0], ["O", "8i", 0.1329, 0.379, 0]], "relaxed_in": "r²SCAN", "starting_structure": "a calculated one from the Materials Project"}, "values": {"filled_shells": {"Bi 6s": {"electrons_per_atom": 1.0, "centre_eV": -8.37, "lower_mark_eV": -9.5, "upper_mark_eV": -6.6}, "Bi 6p": {"electrons_per_atom": 1.1, "centre_eV": -3.67, "lower_mark_eV": -5.0, "upper_mark_eV": -2.1}, "O 2p": {"electrons_per_atom": 5.1, "centre_eV": -1.54, "lower_mark_eV": -4.2, "upper_mark_eV": -0.3}}, "shares_within_0.3_eV_of_the_valence_band_top_percent": {"O 2p": 98, "the rest": 2}, "shares_within_0.3_eV_of_the_conduction_band_bottom_percent": {"O 2p": 58, "Bi 6s": 20, "the rest": 22}, "shares_of_the_highest_filled_state_percent": {"O 2p": 98, "the rest": 1}, "shares_of_the_lowest_empty_state_percent": {"O 2p": 54, "Bi 6s": 19, "the rest": 27}}, "ground_state": {"method": "r²SCAN", "program": "our DFT code", "energy_above_hull_meV_per_atom": 0, "magnetic_order": "none"}, "run_times": {"this_property": ["Our DFT code, r²SCAN single point with density of states (32 atoms, 54 k-points, 637-point k-mesh for the density of states): 22 s on 16 vCPUs (AMD EPYC)."]}}